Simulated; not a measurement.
{"series": "IrO(chd)* (chd is 1,3-cyclohexadiene, C6H8), on the clean faces of conductors", "what_changes": "the face", "about": "These values are gathered from the members' own records, and the series may have further members that aren't given here. A pair of members is compared in the methods that have both. The methods disagree on it if two put it in opposite orders, each by more than any stated margin, and it's otherwise too close to tell if one is within that margin. Signs are counted likewise. A percentage is null where the mean size is within the margin. Agreement between methods doesn't show that they're right.", "quantities": [{"quantity": "the energy of Ir(solid) + 6 CH4(g) + H2O(g) → IrO(chd)* + 9 H2(g), in eV", "methods_and_checks": ["Plane-wave PAW DFT. rev-vdW-DF2 made the structures and vibrations, from starts that learned potentials proposed, and r²SCAN+rVV10, optB88-vdW and RPBE are single points on those structures. optB88-vdW is close kin to rev-vdW-DF2, so their agreement shows little, and RPBE has no dispersion, so it binds large fragments too weakly. A star marks what is adsorbed. Each fragment is alone in its cell on a clean face, where a film that grows is crowded and rough. Energies are electronic, with no zero-point energy unless they say so. Against 9 binding energies of H, O and small molecules on Ru, Rh and Ir, derived from measurements, the mean absolute error was 0.33 eV (29% of the mean size) in rev-vdW-DF2, 0.49 (43%) in r²SCAN+rVV10, 0.33 (29%) in optB88-vdW and 0.29 (25%) in RPBE. In rev-vdW-DF2, all of them were too strong. RPBE's error is mostly that of NH₃ and two alkanes, which it binds too weakly or not at all. In rev-vdW-DF2, 7 differences between them of over 0.2 eV (0.61 on average) were 25% off, and 100% had the right sign. So rev-vdW-DF2 missed our pass mark (0.2 eV and 25%, with differences under 50% off and 85% right in sign). Trends between faces are barely tested. No measured case had a halogen, a precursor or a large ligand, or was on Mo or a compound. In all 26 whole reactions that were checked against tabulated enthalpies (of metal halides, carbonyls and RuO₄), all four methods put the way from the gaseous precursor to the film too far uphill, by a mean 1.6 to 1.9 eV a molecule (47% to 57% of the mean size). Their spread doesn't show this error, and how it's shared among the steps is unknown."], "members": [{"member": "Ir(100)", "rev-vdW-DF2": 5.02, "r²SCAN+rVV10": 5.51, "optB88-vdW": 4.95, "RPBE": 7.41}, {"member": "Ir(111)", "note": "It has a ring that lies on the slab, and holds its Ir by only one carbon, so it's well on the way to splitting.", "rev-vdW-DF2": 5.96, "r²SCAN+rVV10": 6.37, "optB88-vdW": 5.91, "RPBE": 8.45}, {"member": "Ir(211)", "note": "It has a ring that lies on the slab, and holds its Ir by only one carbon, so it's well on the way to splitting.", "rev-vdW-DF2": 4.53, "r²SCAN+rVV10": 4.95, "optB88-vdW": 4.49, "RPBE": 7.03}], "agreement": {"margin": 0.05, "all methods but RPBE": {"on_each_member's_sign": {"agree": 3, "disagree": 0}, "on_each_pair's_order": {"agree": 3, "disagree": 0}}, "all methods": {"on_each_member's_sign": {"agree": 3, "disagree": 0}, "on_each_pair's_order": {"agree": 3, "disagree": 0}}, "r²SCAN+rVV10 against rev-vdW-DF2": {"on_each_member's_sign": {"agree": 3, "disagree": 0}, "on_each_pair's_order": {"agree": 3, "disagree": 0}, "mean_difference": 0.44, "mean_absolute_difference_as_percent_of_the_mean_size": 8.5, "mean_absolute_difference_in_changes_between_members_as_percent_of_their_mean_size": 5.6}, "optB88-vdW against rev-vdW-DF2": {"on_each_member's_sign": {"agree": 3, "disagree": 0}, "on_each_pair's_order": {"agree": 3, "disagree": 0}, "mean_difference": -0.0533, "mean_absolute_difference_as_percent_of_the_mean_size": 1.0, "mean_absolute_difference_in_changes_between_members_as_percent_of_their_mean_size": 2.1}, "RPBE against rev-vdW-DF2": {"on_each_member's_sign": {"agree": 3, "disagree": 0}, "on_each_pair's_order": {"agree": 3, "disagree": 0}, "mean_difference": 2.46, "mean_absolute_difference_as_percent_of_the_mean_size": 47.6, "mean_absolute_difference_in_changes_between_members_as_percent_of_their_mean_size": 7.7}}}]}